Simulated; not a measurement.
{"formula": "TaMnP", "space_group": "P-62m", "property": "electric field gradients and quadrupole couplings", "method": {"name": "r²SCAN", "program": "dft", "known_error": "In our tests on 74 crystals, none a known magnet or with a U, 83 quadrupole couplings lay typically 10% from the measured ones, but small ones can be far off, and in four salts with nearly degenerate d orbitals Fe's Mössbauer splittings were mostly 1.6 to 3 times too large."}, "notes": ["The gradients are for atoms at rest. Vzz is the tensor's principal value of largest size. A coupling is the size of eQVzz/h, for the isotope's tabulated quadrupole moment Q (Stone, IAEA, INDC(NDS)-0833, 2021). A site's number counts its element's sites in the structure's order.", "Spin–orbit coupling is left out, which can move the gradients at and beside Ta. In our tests it moved some heavy elements' by next to nothing, and Bi's in Bi₂Se₃ by over half.", "The remaining notes are on the crystal's structure and ground state.", "r²SCAN can give a metal moments that are too large, or that the real one lacks, and can choose the wrong order."], "caution": "Some of these results are doubtful; see the notes after them.", "structure": {"cell": {"a": 6.315, "c": 3.467}, "sites": [["Ta", "3f", 0.4085, 0, 0], ["Mn", "3g", 0.7493, 0, 0.5], ["P", "1a", 0, 0, 0], ["P", "2d", "1/3", "2/3", 0.5]], "relaxed_in": "r²SCAN", "starting_structure": "a calculated one from the Open Quantum Materials Database"}, "values": {"sites": {"Ta": {"Vzz_1e21_V_per_m2": -11.5, "asymmetry": 0.98, "isotope": "181Ta", "quadrupole_coupling_size_MHz": 880, "highest_NQR_line_MHz": 169}, "Mn": {"Vzz_1e21_V_per_m2": 1.1, "asymmetry": 0.72, "isotope": "55Mn", "quadrupole_coupling_size_MHz": 8.75, "highest_NQR_line_MHz": 2.43}, "P1": {"Vzz_1e21_V_per_m2": -1.29, "asymmetry": 0.52}, "P2": {"Vzz_1e21_V_per_m2": -1.36, "asymmetry": 0.21}}}, "ground_state": {"method": "r²SCAN", "program": "dft", "energy_above_hull_meV_per_atom": 32, "magnetic_order": "ferrimagnetic"}, "notes_on_the_results": {"notes": ["By Löwdin's projections, Mn's d orbitals hold 5.96 electrons, and dxy + dx²−y² − (dxz + dyz)/2 − dz² is +0.04, with z along the axis of Vzz. These counts move charge from anions to cations, so they compare only between sites with like neighbours, and to about 0.03 electron. A positive imbalance makes Vzz more positive, but uneven p orbitals, which aren't counted, often outweigh it.", "At Ta, P1 and P2, a coarser mesh of k-points may change the gradient by up to a quarter, or by 0.04 × 10²¹ V/m² where it is small.", "The gradients are those of the magnetic state, whose order, uneven filling of the orbitals or slight distortion can give a site a gradient or an asymmetry that the structure's symmetry forbids. Where it makes a site's atoms differ, the largest is given. Vzz runs from −1.10 to +1.10 at Mn and from −11.5 to −11.0 at Ta. An NQR line leaves out the hyperfine field of that order, which would split it.", "Where the asymmetry is near 1, Vzz's sign and axis say little.", "The remaining notes are on the crystal's structure and ground state.", "The crystal lies 32 meV per atom above another structure of this formula, one from the Materials Project in space group Pnma.", "A non-collinear magnetic order, of which none was calculated, is likely to be lower.", "In its magnetic order, a distortion shifts atoms by up to 0.02 Å, which is averaged out in the structure that is given."]}, "run_times": {"this_property": ["r²SCAN single point with electric field gradients, 2 runs (9 atoms, spin-polarised): 2.1 min (1,440 k-points) and 5.0 min (3,400 k-points) on 16 vCPUs (Intel Xeon).", "r²SCAN single point (9 atoms, 960 k-points, spin-polarised): 95 s on 16 vCPUs (Intel Xeon).", "Together these used 2.3 vCPU-hours."]}}